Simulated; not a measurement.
{"formula": "Zr3O3N2", "space_group": "Cmc2_1", "property": "infrared spectrum", "method": {"name": "r²SCAN, from the harmonic vibrations at Γ and the Born charges", "program": "dft", "known_error": "In our tests of r²SCAN on 200 measured infrared and Raman lines of 41 crystals, half of the frequencies were within 1.6% and nine in ten within 7%, soft ones worst, but no intensity was compared with a measurement."}, "notes": ["By symmetry, the optical modes are 8A2, seen in Raman spectra alone; and 15A1 + 7B1 + 15B2, seen in both Raman and infrared spectra.", "Only a few kinds of bond are examined in naming a mode's motion, so it may also stretch others.", "The lines are at their harmonic, transverse frequencies. Stability away from Γ wasn't calculated. Intensities are areas, averaged over directions and for a mole of the formula as it's written. A relative one has the largest as 100, and is null where symmetry forbids the line. Brackets give the direction of the field that is absorbed. Only the main shares of the kinetic energy are given.", "The remaining notes are on the crystal's structure and ground state.", "The gap in r²SCAN is typically 20 to 30% too narrow, by our tests."], "structure": {"cell": {"a": 3.966, "b": 10.741, "c": 10.794}, "sites": [["Zr", "4a", 0, 0.1352, 0], ["Zr", "4a", 0, 0.1372, 0.3839], ["Zr", "4a", 0, 0.1841, 0.69], ["O", "4a", 0, 0.0433, 0.822], ["O", "4a", 0, 0.245, 0.1793], ["O", "4a", 0, 0.308, 0.5203], ["N", "4a", 0, 0.048, 0.5524], ["N", "4a", 0, 0.2924, 0.8636]], "relaxed_in": "r²SCAN", "starting_structure": "a calculated one from the Materials Project"}, "values": {"infrared_active_lines": 37, "strongest_line_cm-1": 442, "its_intensity_km_per_mol": 3762, "total_intensity_km_per_mol": 13573, "highest_polar_longitudinal_frequency_cm-1": 863, "lines": [{"frequency_cm-1": 106, "symmetry": "A2", "relative_intensity": null, "raman_active": true, "kinetic_energy": "Zr 76%, O 18%"}, {"frequency_cm-1": 111, "symmetry": "A1 (∥ c)", "relative_intensity": 0, "raman_active": true, "kinetic_energy": "Zr 80%"}, {"frequency_cm-1": 115, "symmetry": "A2", "relative_intensity": null, "raman_active": true, "kinetic_energy": "Zr 87%"}, {"frequency_cm-1": 122, "symmetry": "B1 (∥ a)", "relative_intensity": 0, "raman_active": true, "kinetic_energy": "O 54%, N 33%"}, {"frequency_cm-1": 133, "symmetry": "A1 (∥ c)", "relative_intensity": 0, "raman_active": true, "kinetic_energy": "Zr 89%"}, {"frequency_cm-1": 154, "symmetry": "B2 (∥ b)", "relative_intensity": 0, "raman_active": true, "kinetic_energy": "Zr 95%"}, {"frequency_cm-1": 163, "symmetry": "A2", "relative_intensity": null, "raman_active": true, "kinetic_energy": "Zr 41%, O 39%, N 20%"}, {"frequency_cm-1": 166, "symmetry": "B1 (∥ a)", "relative_intensity": 0, "raman_active": true, "kinetic_energy": "Zr 93%"}, {"frequency_cm-1": 178, "symmetry": "B2 (∥ b)", "relative_intensity": 0, "raman_active": true, "kinetic_energy": "Zr 81%, O 16%"}, {"frequency_cm-1": 183, "symmetry": "B1 (∥ a)", "relative_intensity": 0, "raman_active": true, "kinetic_energy": "Zr 87%"}, {"frequency_cm-1": 188, "symmetry": "A1 (∥ c)", "relative_intensity": 0, "raman_active": true, "kinetic_energy": "Zr 94%"}, {"frequency_cm-1": 201, "symmetry": "A2", "relative_intensity": null, "raman_active": true, "kinetic_energy": "Zr 64%, O 34%"}, {"frequency_cm-1": 218, "symmetry": "B2 (∥ b)", "relative_intensity": 0, "raman_active": true, "kinetic_energy": "Zr 75%, O 19%"}, {"frequency_cm-1": 226, "symmetry": "B2 (∥ b)", "relative_intensity": 0, "raman_active": true, "kinetic_energy": "Zr 82%, O 16%"}, {"frequency_cm-1": 249, "symmetry": "A2", "relative_intensity": null, "raman_active": true, "kinetic_energy": "N 75%"}, {"frequency_cm-1": 263, "symmetry": "A1 (∥ c)", "relative_intensity": 37, "raman_active": true, "kinetic_energy": "Zr 46%, O 40%"}, {"frequency_cm-1": 266, "symmetry": "B1 (∥ a)", "relative_intensity": 3, "raman_active": true, "kinetic_energy": "N 64%, O 27%"}, {"frequency_cm-1": 279, "symmetry": "A1 (∥ c)", "relative_intensity": 7, "raman_active": true, "kinetic_energy": "Zr 62%, O 35%"}, {"frequency_cm-1": 289, "symmetry": "B2 (∥ b)", "relative_intensity": 0, "raman_active": true, "kinetic_energy": "Zr 81%, O 16%"}, {"frequency_cm-1": 292, "symmetry": "A1 (∥ c)", "relative_intensity": 1, "raman_active": true, "kinetic_energy": "O 62%, Zr 36%", "motion": "stretches Zr–O"}, {"frequency_cm-1": 304, "symmetry": "B2 (∥ b)", "relative_intensity": 8, "raman_active": true, "kinetic_energy": "O 71%, Zr 15%", "motion": "stretches Zr–O"}, {"frequency_cm-1": 336, "symmetry": "A1 (∥ c)", "relative_intensity": 33, "raman_active": true, "kinetic_energy": "O 54%, Zr 28%, N 18%", "motion": "stretches Zr–O"}, {"frequency_cm-1": 363, "symmetry": "B2 (∥ b)", "relative_intensity": 45, "raman_active": true, "kinetic_energy": "O 66%, Zr 26%"}, {"frequency_cm-1": 363, "symmetry": "A1 (∥ c)", "relative_intensity": 0, "raman_active": true, "kinetic_energy": "O 50%, Zr 47%"}, {"frequency_cm-1": 392, "symmetry": "B2 (∥ b)", "relative_intensity": 10, "raman_active": true, "kinetic_energy": "O 68%, Zr 20%", "motion": "stretches Zr–O"}, {"frequency_cm-1": 401, "symmetry": "A1 (∥ c)", "relative_intensity": 2, "raman_active": true, "kinetic_energy": "O 69%, Zr 19%", "motion": "stretches Zr–O"}, {"frequency_cm-1": 419, "symmetry": "B2 (∥ b)", "relative_intensity": 8, "raman_active": true, "kinetic_energy": "O 78%", "motion": "stretches Zr–O"}, {"frequency_cm-1": 442, "symmetry": "B1 (∥ a)", "relative_intensity": 100, "raman_active": true, "kinetic_energy": "O 64%, N 21%", "motion": "stretches Zr–O"}, {"frequency_cm-1": 451, "symmetry": "B2 (∥ b)", "relative_intensity": 8, "raman_active": true, "kinetic_energy": "O 67%, N 26%", "motion": "stretches Zr–O"}, {"frequency_cm-1": 453, "symmetry": "A1 (∥ c)", "relative_intensity": 0, "raman_active": true, "kinetic_energy": "O 85%", "motion": "stretches Zr–O"}, {"frequency_cm-1": 472, "symmetry": "A2", "relative_intensity": null, "raman_active": true, "kinetic_energy": "O 80%", "motion": "stretches Zr–O"}, {"frequency_cm-1": 497, "symmetry": "A1 (∥ c)", "relative_intensity": 16, "raman_active": true, "kinetic_energy": "N 59%, O 34%", "motion": "stretches Zr–N"}, {"frequency_cm-1": 510, "symmetry": "B2 (∥ b)", "relative_intensity": 22, "raman_active": true, "kinetic_energy": "N 54%, O 41%", "motion": "stretches Zr–N and Zr–O"}, {"frequency_cm-1": 517, "symmetry": "A2", "relative_intensity": null, "raman_active": true, "kinetic_energy": "N 54%, O 38%", "motion": "stretches Zr–N and Zr–O"}, {"frequency_cm-1": 518, "symmetry": "A1 (∥ c)", "relative_intensity": 0, "raman_active": true, "kinetic_energy": "N 64%, O 34%", "motion": "stretches Zr–N and Zr–O"}, {"frequency_cm-1": 522, "symmetry": "B2 (∥ b)", "relative_intensity": 2, "raman_active": true, "kinetic_energy": "N 62%, O 32%", "motion": "stretches Zr–N and Zr–O"}, {"frequency_cm-1": 554, "symmetry": "A1 (∥ c)", "relative_intensity": 17, "raman_active": true, "kinetic_energy": "N 64%, O 32%", "motion": "stretches Zr–N"}, {"frequency_cm-1": 569, "symmetry": "B1 (∥ a)", "relative_intensity": 9, "raman_active": true, "kinetic_energy": "N 58%, O 39%", "motion": "stretches Zr–N and Zr–O"}, {"frequency_cm-1": 601, "symmetry": "B1 (∥ a)", "relative_intensity": 0, "raman_active": true, "kinetic_energy": "O 83%", "motion": "stretches Zr–O"}, {"frequency_cm-1": 623, "symmetry": "A2", "relative_intensity": null, "raman_active": true, "kinetic_energy": "O 71%, N 28%", "motion": "stretches Zr–O"}, {"frequency_cm-1": 674, "symmetry": "B2 (∥ b)", "relative_intensity": 5, "raman_active": true, "kinetic_energy": "N 77%", "motion": "stretches Zr–N"}, {"frequency_cm-1": 688, "symmetry": "A1 (∥ c)", "relative_intensity": 2, "raman_active": true, "kinetic_energy": "N 64%, O 34%", "motion": "stretches Zr–N and Zr–O"}, {"frequency_cm-1": 731, "symmetry": "B2 (∥ b)", "relative_intensity": 10, "raman_active": true, "kinetic_energy": "O 67%, N 28%", "motion": "stretches Zr–O"}, {"frequency_cm-1": 782, "symmetry": "A1 (∥ c)", "relative_intensity": 2, "raman_active": true, "kinetic_energy": "N 70%, O 30%", "motion": "stretches Zr–N"}, {"frequency_cm-1": 797, "symmetry": "B2 (∥ b)", "relative_intensity": 11, "raman_active": true, "kinetic_energy": "N 86%", "motion": "stretches Zr–N"}]}, "ground_state": {"method": "r²SCAN", "program": "dft", "energy_above_hull_meV_per_atom": 67, "magnetic_order": "none"}, "notes_on_the_results": {"notes": ["The Born charges, as means over directions and each element's atoms, are 5.11 for Zr, −2.73 for O and −3.58 for N. A line's dipole needn't follow from the mean Born charges, since their principal values run from 3.82 to 7.34 for Zr, from −4.49 to −0.79 for O and from −5.59 to −1.17 for N.", "The remaining notes are on the crystal's structure and ground state.", "Another structure of this formula, one from the Materials Project in space group Cm, lies 64 meV per atom below the crystal."]}, "run_times": {"this_property": ["r²SCAN DFPT Γ-point phonons, permittivity and Born charges with their ground state (16 atoms, 48 k-points, further k-points of its own for the field's response): 32 s on 16 vCPUs (AMD EPYC)."]}}